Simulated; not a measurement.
{"formula": "BaNi2In", "space_group": "R-3m", "property": "relaxed structure and formation energy", "method": {"name": "r²SCAN", "program": "dft", "known_error": "On alloys and other crystals with few anions or none in our tests, it missed measured formation enthalpies by 0.05 eV per atom and volumes by 1.5% on average. Its competing phases and elements may have used any of our builds. Put on one zero, their energies agreed within 0.13 meV per atom in nine of ten, but about one magnetic run in fifty ended in another state."}, "notes": ["A learned potential took the relaxation's first steps, and DFT finished it. No distortion of lower symmetry was looked for, except any that an order of spins or orbitals brings, so the crystal may be unstable against one.", "The hull is built from a list of measured and predicted phases of these elements, in the same method. Most of those were relaxed by a learned potential and then loosely by DFT, which in a few left the potential's cell as it was.", "In our tests the cohesive energies of 22 transition metals missed by 0.4 eV per atom on average, and a compound carries its elements' errors in proportion.", "The states at the Fermi level are averaged over about 0.1 eV.", "The formation energy is relative to bcc Ba, ferromagnetic fcc Ni and tetragonal In.", "Our list of phases has no other structure of this formula, so none was compared."], "values": {"formation_energy_eV_per_atom": -0.189, "energy_above_hull_meV_per_atom": 101, "cohesive_energy_eV_per_atom": 3.62, "band_gap_eV": 0.0, "states_at_fermi_level_per_eV_per_atom": 0.59, "unenhanced_sommerfeld_coefficient_mJ_per_K2_per_mol_of_atoms": 1.4, "density_g_per_cm3": 6.58, "volume_Å3_per_atom": 23.31, "magnetic_order": "none", "dimensions_of_bonding": 3, "is_polar": false, "nearest_neighbours_Å": {"Ni–In": 2.57, "Ba–Ni": 2.99}, "neighbours": {"Ba": "8 Ni (2 at 2.99 and 6 at 3.57 Å, the nearest two 180° apart) and 6 In at 3.75 Å", "Ni": "3 In at 2.57 Å, 3 Ni at 2.60 Å and 4 Ba (1 at 2.99 and 3 at 3.57 Å)", "In": "6 Ni at 2.57 Å and 6 Ba at 3.75 Å [distorted icosahedron]"}, "lowest_mixture_of_other_formulas": [{"formula": "BaIn", "space_group": "Cmcm", "share_of_atoms": 0.5, "formation_energy_eV_per_atom": -0.579, "structure_is_from": "the Materials Project"}, {"formula": "Ni", "share_of_atoms": 0.5}], "energy_above_that_mixture_meV_per_atom": 101}, "structure": {"cell": {"a": 4.43, "c": 16.46}, "sites": [["Ba", "3a", 0, 0, 0], ["Ni", "6c", 0, 0, 0.1817], ["In", "3b", 0, 0, 0.5]], "relaxed_in": "r²SCAN", "before_relaxation": {"source": "a calculated one from the Alexandria database", "space_group": "R-3m", "cell": {"a": 4.478, "c": 16.581}, "sites": [["Ba", "3a", 0, 0, 0], ["Ni", "6c", 0, 0, 0.1834], ["In", "3b", 0, 0, 0.5]]}}, "notes_on_the_results": {"notes": ["No lower state came from starting with parallel or opposed spins."]}, "run_times": {"relaxation_and_ground_state": ["The learned potential PET-OMat, first guess at the structure, which DFT may not use (4 atoms): 8 s on 4 vCPUs (AMD EPYC).", "r²SCAN single point, 9 runs: from 5 s (4 atoms, 320 k-points, light settings) to 13 s (8 atoms, 256 k-points, spin-polarised, light settings) on 4 vCPUs (AMD EPYC), summing to 79 s.", "r²SCAN single point, 2 runs (8 atoms, 256 k-points, spin-polarised, light settings): 9 to 10 s each on 16 vCPUs (AMD EPYC).", "r²SCAN relaxation (4 atoms, 500 k-points, 5 steps): 12 s on 4 vCPUs (AMD EPYC).", "r²SCAN relaxation (4 atoms, 2,560 k-points, 4 steps): 13 s on 16 vCPUs (AMD EPYC).", "r²SCAN single point with band energies (4 atoms, 675 k-points, bands at 264 k-points): 26 s on 4 vCPUs (AMD EPYC).", "Together these used 17 vCPU-minutes."]}}